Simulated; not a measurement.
{"formula": "ZrMn6Ge6", "space_group": "Immm", "property": "magnetic ground state among collinear orders", "method": {"name": "r²SCAN", "program": "dft", "known_error": "On metals of V to Ni other than oxides and halides in our tests, it told rightly whether a magnet has a net moment or is an antiferromagnet in 82 of 96, made strong magnets' net moments 14% too large on average, and gave moments to 13 of 22 that have no magnetic order. Its competing phases and elements may have used any of our builds. Put on one zero, their energies agreed within 0.13 meV per atom in nine of ten, but about one magnetic run in fifty ended in another state."}, "notes": ["The moments are spins alone, and a site's is that within a sphere whose radius is about 0.4 of its atom's shortest bond.", "A label such as Mn1 counts that element's sites, in the structure's order.", "Moments that are too large can reverse the polarisation's sign, as they do in iron.", "In our tests r²SCAN made most magnetic metals' net moments too large, a few by over half. A weak moment can be several times too large, and even a large one may not be real."], "caution": "Some of these results are doubtful; see the notes after them.", "structure": {"cell": {"a": 5.135, "b": 8.124, "c": 8.868}, "sites": [["Zr", "2a", 0, 0, 0], ["Mn", "4h", 0, 0.2448, 0.5], ["Mn", "8k", 0.25, 0.25, 0.25], ["Ge", "4g", 0, 0.3398, 0], ["Ge", "4i", 0, 0, 0.3311], ["Ge", "4j", 0.5, 0, 0.1607]], "relaxed_in": "r²SCAN", "starting_structure": "a calculated one from the Alexandria database"}, "values": {"magnetic_order": "ferromagnetic", "kind_of_order_is_decided_in_this_method": true, "net_moment_μB_per_formula_unit": 13.62, "magnetisation_T": 0.86, "site_moments_μB": {"Zr": -0.2, "Mn1": 2.42, "Mn2": 2.5, "Ge1": -0.12, "Ge2": -0.12, "Ge3": -0.11}, "spin_polarisation_at_fermi_level_percent": -7, "list_of_orders": [{"order": "parallel spins", "energy_meV_per_magnetic_atom": 0}, {"order": "spins opposed in none of the Mn1–Mn2 pairs at 2.56 Å, half of the Mn1–Mn1 pairs at 3.98 Å and half of the Mn2–Mn2 pairs at 4.06 Å", "energy_meV_per_magnetic_atom": 13.2}, {"order": "spins opposed in none of the Mn1–Mn2 pairs at 2.56 Å, all of the Mn1–Mn1 pairs at 3.98 Å and all of the Mn2–Mn2 pairs at 4.06 Å", "energy_meV_per_magnetic_atom": 36}, {"order": "spins opposed in all of the Mn1–Mn2 pairs at 2.56 Å, all of the Mn1–Mn1 pairs at 3.98 Å and all of the Mn2–Mn2 pairs at 4.06 Å", "energy_meV_per_magnetic_atom": 190}]}, "ground_state": {"method": "r²SCAN", "program": "dft", "energy_above_hull_meV_per_atom": 21}, "notes_on_the_results": {"notes": ["By their coarse meshes of k-points, the list's energies can be several meV off.", "The polarisation is averaged over about 0.1 eV, and is negative since it favours the minority spin.", "Another structure of this formula, a measured one (COD 1521308) in space group P6/mmm, lies 17 meV per atom below the crystal.", "This is the lowest state found from 19 collinear starts. The list's distances and energies, per Mn, are from rougher runs with fewer k-points, on the structure relaxed from parallel spins. With the two compared states relaxed and with the full k-points, the best other state of short period (spins opposed in none of the Mn1–Mn2 pairs at 2.56 Å, all of Mn1–Mn1 at 3.98 Å and all of Mn2–Mn2 at 4.06 Å) lies 30 meV per Mn higher. An order that turns over less often, as with two layers up and two down, or unevenly, as with one spin in four, lies closer to parallel spins, at +11.2 meV per Mn with the full k-points, but isn't counted as the best other state. The list leaves out further states, from +69 up."]}}